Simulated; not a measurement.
{"material": "β-AlGaO₃/β-Al₀.₂₅Ga₁.₇₅O₃ on β-Ga₂O₃(001)", "family": "junctions of β-Ga₂O₃'s alloys", "design": {"substrate": "beta-Ga2O3", "face": "001", "first": "beta-AlGaO3", "second": "beta-Al0.25Ga1.75O3"}, "junction": "β-AlGaO₃/β-Al₀.₂₅Ga₁.₇₅O₃ on β-Ga₂O₃(001)", "structure": "β-gallia", "substrate": "β-Ga₂O₃", "face": "(001)", "method": {"program": "dft", "version": "0.2.0 for most permittivities and relaxations of superlattices", "settings": "PAW at 520 eV. Each layer is relaxed in r²SCAN as a strained bulk crystal. Its band edges are those of a dielectric-dependent hybrid, which is PBE0 with its share of exact exchange set once to the inverse of the layer's electronic permittivity in r²SCAN. r²SCAN adds the shifts from a finer k-mesh and from spin–orbit coupling. The potentials at the atoms of an r²SCAN superlattice line up the two layers, whose middles are held while the interfaces relax, and the barriers are the mean of its two interfaces'."}, "check_against_measurements": {"summary": "The barrier for electrons was compared with 10 measured junctions of β-(Al,Ga)₂O₃ on β-Ga₂O₃ (Bhuiyan et al., 2020, 2021 and 2023; Wakabayashi et al., 2018), each a valence offset from photoemission plus measured gaps, with up to 52% Al, which was rounded to eighths. Its mean error was 0.07 eV in a value and 0.12 eV in a change between two junctions, but nine of the ten come from one laboratory and are uncertain by 0.15 to 0.2 eV, and four are on (100), which isn't offered here since its calculated value depends by up to 0.2 eV on where the alloy's cell is cut. The barrier for holes, on which the type of alignment rests, failed its check, and the face's effect, alloys with In or more Al, other substrates and the gaps are unchecked.", "properties": {"barrier for electrons": {"bar": "met", "least_change_taken_as_resolved": "0.2 eV"}}, "failed": {"barrier for holes": "an error in a change of 0.133 eV, against a bar of 0.06 and 0.125 for predicting no change"}}, "warnings": "An alloy is one small ordered cell, the interfaces are undoped, and the atoms don't vibrate. Whether a layer could be grown, or would relax its strain, separate or take another structure, is untested.", "definitions": "The barrier for electrons is the second layer's conduction edge less the first's, and that for holes is the first's valence edge less the second's. Of the four methods, the last is the result, and the only one that the check against measurements speaks of. The substrate only sets the lattice in the plane. Strain is positive under tension, against a lattice that in an alloy is interpolated linearly between calculated ones.", "barriers_from_the_first_layer_into_the_second_eV": {"r²SCAN": {"electrons": -0.656, "holes": 0.1}, "HSE06": {"electrons": -0.62, "holes": 0.079}, "dielectric-dependent hybrid": {"electrons": -0.72, "holes": -0.093}, "that hybrid with spin–orbit coupling": {"electrons": -0.72, "holes": -0.093}}, "calculated_alignment": "between straddling and staggered, as one barrier is under 0.1 eV", "layers": [{"material": "β-AlGaO₃", "is_an_ordered_model_of_an_alloy": true, "strains_along_the_cell_vectors_in_the_plane_percent": [1.85, 2.19], "principal_strains_in_the_plane_percent": [1.85, 2.19], "strain_along_the_growth_percent": -1.2, "mean_bonds_A": {"Al–O": 1.953, "Ga–O in tetrahedra": 1.854}, "electronic_permittivity_r2scan": 3.37, "share_of_exact_exchange": 0.297, "orbitals_of_the_edges_r2scan": {"valence": {"O 2p": 0.987, "Ga 3d": 0.01}, "conduction": {"O 2s": 0.306, "O 2p": 0.055, "Al 3s": 0.208, "Ga 4s": 0.427}}, "gap_eV": {"r²SCAN": 3.703, "HSE06": 4.825, "dielectric-dependent hybrid": 6.044, "that hybrid with spin–orbit coupling": 6.044}, "structure_before_relaxing_A": {"symbols": ["O", "O", "O", "O", "O", "O", "O", "O", "O", "O", "O", "O", "Al", "Al", "Al", "Al", "Ga", "Ga", "Ga", "Ga"], "cell": [[12.254, 0.0, 0.0], [0.0, 3.039, 0.0], [-1.359069, 0.0, 5.479847]], "positions": [[1.872412, 0.0, 0.602783], [7.999412, 1.5195, 0.602783], [5.728703, 0.0, 1.408321], [11.855703, 1.5195, 1.408321], [9.540145, 0.0, 2.394693], [3.413145, 1.5195, 2.394693], [1.354786, 0.0, 3.085154], [7.481786, 1.5195, 3.085154], [5.166228, 0.0, 4.071526], [-0.960772, 1.5195, 4.071526], [9.022519, 0.0, 4.877064], [2.895519, 1.5195, 4.877064], [7.660892, 0.0, 1.720672], [1.533892, 1.5195, 1.720672], [3.234039, 0.0, 3.759175], [9.361039, 1.5195, 3.759175], [10.872531, 0.0, 1.123369], [4.745531, 1.5195, 1.123369], [0.0224, 0.0, 4.356478], [6.1494, 1.5195, 4.356478]]}, "structure_after_relaxing_A": {"symbols": ["O", "O", "O", "O", "O", "O", "O", "O", "O", "O", "O", "O", "Al", "Al", "Al", "Al", "Ga", "Ga", "Ga", "Ga"], "cell": [[12.254, 0.0, 0.0], [0.0, 3.039, 0.0], [-1.439284, 0.0, 5.479322]], "positions": [[1.796307, -0.0, 0.633096], [7.923307, 1.5195, 0.633096], [5.776248, -0.0, 1.439448], [11.903248, 1.5195, 1.439448], [9.463234, 0.0, 2.381078], [3.336234, 1.5195, 2.381078], [1.351483, -0.0, 3.098244], [7.478483, 1.5195, 3.098244], [5.038468, -0.0, 4.039874], [-1.088532, 1.5195, 4.039874], [9.01841, 0.0, 4.846226], [2.89141, 1.5195, 4.846226], [7.634538, -0.0, 1.730602], [1.507538, 1.5195, 1.730602], [3.180178, 0.0, 3.74872], [9.307178, 1.5195, 3.74872], [10.885902, -0.0, 1.147825], [4.758902, 1.5195, 1.147825], [-0.071186, 0.0, 4.331497], [6.055814, 1.5195, 4.331497]]}}, {"material": "β-Al₀.₂₅Ga₁.₇₅O₃", "is_an_ordered_model_of_an_alloy": true, "strains_along_the_cell_vectors_in_the_plane_percent": [0.46, 0.53], "principal_strains_in_the_plane_percent": [0.46, 0.53], "strain_along_the_growth_percent": -0.31, "mean_bonds_A": {"Al–O": 1.949, "Ga–O": 1.999, "Ga–O in tetrahedra": 1.846}, "electronic_permittivity_r2scan": 3.67, "share_of_exact_exchange": 0.272, "orbitals_of_the_edges_r2scan": {"valence": {"O 2p": 0.985, "Ga 4p": 0.006, "Ga 3d": 0.006}, "conduction": {"O 2s": 0.313, "O 2p": 0.026, "Al 3s": 0.04, "Ga 4s": 0.609, "Ga 4p": 0.011}}, "gap_eV": {"r²SCAN": 3.146, "HSE06": 4.284, "dielectric-dependent hybrid": 5.231, "that hybrid with spin–orbit coupling": 5.231}, "structure_before_relaxing_A": {"symbols": ["O", "O", "O", "O", "O", "O", "O", "O", "O", "O", "O", "O", "Al", "Ga", "Ga", "Ga", "Ga", "Ga", "Ga", "Ga"], "cell": [[12.254, 0.0, 0.0], [0.0, 3.039, 0.0], [-1.379751, 0.0, 5.600458]], "positions": [[1.870137, 0.0, 0.61605], [7.997137, 1.5195, 0.61605], [5.723388, 0.0, 1.439318], [11.850388, 1.5195, 1.439318], [9.531107, 0.0, 2.4474], [3.404107, 1.5195, 2.4474], [1.343142, 0.0, 3.153058], [7.470142, 1.5195, 3.153058], [5.150861, 0.0, 4.16114], [-0.976139, 1.5195, 4.16114], [9.004112, 0.0, 4.984407], [2.877112, 1.5195, 4.984407], [7.654398, 0.0, 1.758544], [1.527398, 1.5195, 1.758544], [3.219851, 0.0, 3.841914], [9.346851, 1.5195, 3.841914], [10.868291, 0.0, 1.148094], [4.741291, 1.5195, 1.148094], [0.005958, 0.0, 4.452364], [6.132958, 1.5195, 4.452364]]}, "structure_after_relaxing_A": {"symbols": ["O", "O", "O", "O", "O", "O", "O", "O", "O", "O", "O", "O", "Al", "Ga", "Ga", "Ga", "Ga", "Ga", "Ga", "Ga"], "cell": [[12.254, 0.0, 0.0], [0.0, 3.039, 0.0], [-1.396486, 0.0, 5.599711]], "positions": [[1.843575, 0.0, 0.601526], [7.944416, 1.5195, 0.662049], [5.793474, 0.0, 1.457774], [11.838712, 1.5195, 1.433347], [9.459689, 0.0, 2.403429], [3.411451, 1.5195, 2.442727], [1.345476, 0.0, 3.159349], [7.452186, 1.5195, 3.119068], [5.154377, -0.0, 4.171498], [-1.017407, 1.5195, 4.142018], [8.970772, 0.0, 4.974599], [2.899218, 1.5195, 5.010889], [7.633197, -0.0, 1.765073], [1.512568, 1.5195, 1.756513], [3.24458, 0.0, 3.853358], [9.325012, 1.5195, 3.817096], [10.842099, -0.0, 1.146138], [4.790543, 1.5195, 1.178612], [-0.018542, 0.0, 4.432052], [6.149741, 1.5195, 4.47]]}}], "superlattice": {"thicknesses_A": {"β-Al₀.₂₅Ga₁.₇₅O₃": 14.0, "β-AlGaO₃": 13.7}, "atoms_held": [1, 4, 7, 10, 13, 16, 19, 21, 23, 25, 26, 28, 31, 34, 37, 39, 41, 44, 46, 48, 51, 53, 54, 56, 58, 60, 63, 66, 69, 72, 75, 78, 80, 82, 85, 88, 91, 93, 95, 98], "structure_before_relaxing_A": {"symbols": ["O", "O", "O", "O", "O", "O", "O", "O", "O", "O", "O", "O", "O", "O", "O", "O", "O", "O", "O", "O", "O", "O", "O", "O", "O", "O", "O", "O", "O", "O", "Al", "Al", "Al", "Ga", "Ga", "Ga", "Ga", "Ga", "Ga", "Ga", "Ga", "Ga", "Ga", "Ga", "Ga", "Ga", "Ga", "Ga", "Ga", "Ga", "O", "O", "O", "O", "O", "O", "O", "O", "O", "O", "O", "O", "O", "O", "O", "O", "O", "O", "O", "O", "O", "O", "O", "O", "O", "O", "O", "O", "O", "O", "Al", "Al", "Al", "Al", "Al", "Al", "Al", "Al", "Al", "Al", "Ga", "Ga", "Ga", "Ga", "Ga", "Ga", "Ga", "Ga", "Ga", "Ga"], "cell": [[12.254, 0.0, 0.0], [0.0, 3.039, 0.0], [5.164575, 0.0, 27.697582]], "positions": [[1.843575, 0.0, 0.601526], [12.701089, 0.0, 6.201237], [11.304603, 0.0, 11.800948], [7.944416, 1.5195, 0.662049], [6.54793, 1.5195, 6.26176], [5.151444, 1.5195, 11.861471], [5.793474, 0.0, 1.457774], [4.396988, 0.0, 7.057485], [3.000502, 0.0, 12.657196], [11.838712, 1.5195, 1.433347], [10.442226, 1.5195, 7.033058], [9.04574, 1.5195, 12.632769], [9.459689, 0.0, 2.403429], [8.063203, 0.0, 8.00314], [6.666717, 0.0, 13.602851], [3.411451, 1.5195, 2.442727], [2.014965, 1.5195, 8.042438], [12.872479, 1.5195, 13.642149], [1.345476, 0.0, 3.159349], [12.20299, 0.0, 8.75906], [7.452186, 1.5195, 3.119068], [6.0557, 1.5195, 8.718779], [5.154377, 0.0, 4.171498], [3.757891, 0.0, 9.771209], [11.236593, 1.5195, 4.142018], [9.840107, 1.5195, 9.741729], [8.970772, 0.0, 4.974599], [7.574286, 0.0, 10.57431], [2.899218, 1.5195, 5.010889], [13.756732, 1.5195, 10.6106], [7.633197, 0.0, 1.765073], [6.236711, 0.0, 7.364784], [4.840225, 0.0, 12.964495], [1.512568, 1.5195, 1.756513], [12.370082, 1.5195, 7.356224], [10.973596, 1.5195, 12.955935], [3.24458, 0.0, 3.853358], [1.848094, 0.0, 9.453069], [9.325012, 1.5195, 3.817096], [7.928526, 1.5195, 9.416807], [10.842099, 0.0, 1.146138], [9.445613, 0.0, 6.745849], [8.049127, 0.0, 12.34556], [4.790543, 1.5195, 1.178612], [3.394057, 1.5195, 6.778323], [14.251571, 1.5195, 12.378034], [12.235458, 0.0, 4.432052], [10.838972, 0.0, 10.031763], [6.149741, 1.5195, 4.47], [4.753255, 1.5195, 10.069711], [9.83945, 0.0, 17.372034], [8.400166, 0.0, 22.851357], [3.71245, 1.5195, 17.372034], [14.527166, 1.5195, 22.851357], [13.819391, 0.0, 18.178387], [12.380107, 0.0, 23.657708], [7.692391, 1.5195, 18.178387], [6.253107, 1.5195, 23.657708], [5.252377, 0.0, 19.120017], [16.067093, 0.0, 24.599339], [11.379377, 1.5195, 19.120017], [9.940093, 1.5195, 24.599339], [10.83391, 0.0, 14.35786], [9.394626, 0.0, 19.837182], [7.955342, 0.0, 25.316505], [4.70691, 1.5195, 14.35786], [15.521626, 1.5195, 19.837182], [14.082342, 1.5195, 25.316505], [14.520895, 0.0, 15.299491], [13.081611, 0.0, 20.778812], [11.642327, 0.0, 26.258135], [8.393895, 1.5195, 15.299491], [6.954611, 1.5195, 20.778812], [5.515327, 1.5195, 26.258135], [6.246837, 0.0, 16.105843], [4.807553, 0.0, 21.585165], [15.622269, 0.0, 27.064486], [12.373837, 1.5195, 16.105843], [10.934553, 1.5195, 21.585165], [9.495269, 1.5195, 27.064486], [15.677681, 0.0, 18.46954], [14.238397, 0.0, 23.948862], [9.550681, 1.5195, 18.46954], [8.111397, 1.5195, 23.948862], [12.662605, 0.0, 15.008336], [11.223321, 0.0, 20.487658], [9.784037, 0.0, 25.96698], [6.535605, 1.5195, 15.008336], [5.096321, 1.5195, 20.487658], [15.911037, 1.5195, 25.96698], [6.675045, 0.0, 17.886764], [5.235761, 0.0, 23.366085], [12.802045, 1.5195, 17.886764], [11.362761, 1.5195, 23.366085], [9.411241, 0.0, 15.591113], [7.971957, 0.0, 21.070436], [6.532673, 0.0, 26.549758], [3.284241, 1.5195, 15.591113], [14.098957, 1.5195, 21.070436], [12.659673, 1.5195, 26.549758]]}, "structure_after_relaxing_A": {"symbols": ["O", "O", "O", "O", "O", "O", "O", "O", "O", "O", "O", "O", "O", "O", "O", "O", "O", "O", "O", "O", "O", "O", "O", "O", "O", "O", "O", "O", "O", "O", "Al", "Al", "Al", "Ga", "Ga", "Ga", "Ga", "Ga", "Ga", "Ga", "Ga", "Ga", "Ga", "Ga", "Ga", "Ga", "Ga", "Ga", "Ga", "Ga", "O", "O", "O", "O", "O", "O", "O", "O", "O", "O", "O", "O", "O", "O", "O", "O", "O", "O", "O", "O", "O", "O", "O", "O", "O", "O", "O", "O", "O", "O", "Al", "Al", "Al", "Al", "Al", "Al", "Al", "Al", "Al", "Al", "Ga", "Ga", "Ga", "Ga", "Ga", "Ga", "Ga", "Ga", "Ga", "Ga"], "cell": [[12.254, 0.0, 0.0], [0.0, 3.039, 0.0], [5.164575, 0.0, 27.697582]], "positions": [[1.845136, 0.0, 0.602402], [12.701089, 0.0, 6.201237], [11.307008, 0.0, 11.80061], [7.928417, 1.5195, 0.657417], [6.54793, 1.5195, 6.26176], [5.161666, 1.5195, 11.863357], [5.785073, 0.0, 1.461203], [4.396988, 0.0, 7.057485], [3.011098, 0.0, 12.658349], [11.839349, 1.5195, 1.452792], [10.442226, 1.5195, 7.033058], [9.048484, 1.5195, 12.624318], [9.456177, 0.0, 2.396033], [8.063203, 0.0, 8.00314], [6.669518, 0.0, 13.629713], [3.411323, 1.5195, 2.437631], [2.014965, 1.5195, 8.042438], [12.868695, 1.5195, 13.654237], [1.347796, 0.0, 3.16309], [12.20299, 0.0, 8.75906], [7.451182, 1.5195, 3.118893], [6.0557, 1.5195, 8.718779], [5.154191, 0.0, 4.175294], [3.757891, 0.0, 9.771209], [11.234587, 1.5195, 4.14807], [9.840107, 1.5195, 9.741729], [8.970772, 0.0, 4.974599], [7.572269, 0.0, 10.57795], [2.899218, 1.5195, 5.010889], [13.75894, 1.5195, 10.614568], [7.624158, 0.0, 1.766682], [6.236711, 0.0, 7.364784], [4.856989, 0.0, 12.964867], [1.510983, 1.5195, 1.760249], [12.370082, 1.5195, 7.356224], [10.974538, 1.5195, 12.95208], [3.24622, 0.0, 3.851256], [1.848094, 0.0, 9.453069], [9.32535, 1.5195, 3.813916], [7.928526, 1.5195, 9.416807], [10.84682, 0.0, 1.142519], [9.445613, 0.0, 6.745849], [8.041239, 0.0, 12.352033], [4.783925, 1.5195, 1.162749], [3.394057, 1.5195, 6.778323], [14.248396, 1.5195, 12.382678], [12.235458, 0.0, 4.432052], [10.838211, 0.0, 10.030252], [6.149741, 1.5195, 4.47], [4.754195, 1.5195, 10.06965], [9.832916, 0.0, 17.368389], [8.400166, 0.0, 22.851357], [3.716687, 1.5195, 17.371914], [14.527166, 1.5195, 22.851357], [13.819391, 0.0, 18.178387], [12.378501, 0.0, 23.655766], [7.692391, 1.5195, 18.178387], [6.254192, 1.5195, 23.662564], [5.252377, 0.0, 19.120017], [16.066287, 0.0, 24.597368], [11.379377, 1.5195, 19.120017], [9.943938, 1.5195, 24.604425], [10.834291, 0.0, 14.373559], [9.394626, 0.0, 19.837182], [7.960147, 0.0, 25.316785], [4.699355, 1.5195, 14.338335], [15.521626, 1.5195, 19.837182], [14.078126, 1.5195, 25.315601], [14.536736, 0.0, 15.296946], [13.081611, 0.0, 20.778812], [11.653397, 0.0, 26.268725], [8.387775, 1.5195, 15.276679], [6.954611, 1.5195, 20.778812], [5.507187, 1.5195, 26.263915], [6.244619, 0.0, 16.098186], [4.807553, 0.0, 21.585165], [15.605232, 0.0, 27.055358], [12.384374, 1.5195, 16.104593], [10.934553, 1.5195, 21.585165], [9.51196, 1.5195, 27.076609], [15.677681, 0.0, 18.46954], [14.233623, 0.0, 23.950123], [9.550681, 1.5195, 18.46954], [8.117212, 1.5195, 23.951435], [12.681333, 0.0, 15.007188], [11.223321, 0.0, 20.487658], [9.793802, 0.0, 25.979902], [6.525727, 1.5195, 14.994131], [5.096321, 1.5195, 20.487658], [15.902592, 1.5195, 25.962877], [6.67287, 0.0, 17.882647], [5.235761, 0.0, 23.366085], [12.802922, 1.5195, 17.886456], [11.362761, 1.5195, 23.366085], [9.398261, 0.0, 15.588686], [7.971957, 0.0, 21.070436], [6.528528, 0.0, 26.53404], [3.293387, 1.5195, 15.588817], [14.098957, 1.5195, 21.070436], [12.669081, 1.5195, 26.571195]]}}, "run_times": ["r²SCAN relaxation of a strained layer in the DFT code (20 atoms): 17 s on 16 vCPUs (AMD EPYC).", "r²SCAN bands and permittivity of a strained layer in the DFT code (20 atoms): 202 s on 16 vCPUs (AMD EPYC).", "r²SCAN, HSE06, dielectric-dependent hybrid and spin–orbit levels of a strained layer in the DFT code (20 atoms): 48 s on 16 vCPUs (AMD EPYC).", "r²SCAN relaxation of a strained layer in the DFT code (20 atoms): 27 s on 16 vCPUs (AMD EPYC).", "r²SCAN bands and permittivity of a strained layer in the DFT code (20 atoms): 83 s on 16 vCPUs (AMD EPYC).", "r²SCAN, HSE06, dielectric-dependent hybrid and spin–orbit levels of a strained layer in the DFT code (20 atoms): 134 s on 16 vCPUs (Intel Xeon).", "r²SCAN relaxation of the superlattice (100 atoms): 135 s on 16 vCPUs (Intel Xeon)."]}